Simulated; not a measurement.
{"material": "amorphous SiO₂/largely crystalline HfO₂ with an oxide layer of 50% Nb and 50% Sc, at 10.9×10¹⁴ cations/cm²", "family": "thinner and thicker dipole layers between amorphous silica and largely crystalline hafnia", "design": {"dopant": "Nb", "codopant": "Sc", "share": 50, "cations": 12}, "added_cations_1e14_per_cm2": {"Nb": 5.44, "Sc": 5.44}, "method": "Learned potentials made this structure. NEP89 quenched the two films, and PET-MAD relaxed them, and then, with every mass set to 25 u, melted the middle of the stack at 5000 K, held it at 3200 K for 4.5 ps, cooled it to 1400 K in 9 ps and then to 100 K, and relaxed it. r²SCAN at 500 eV (PAW, Γ point, dipole correction) then relaxed it for up to 12 steps, towards 0.12 eV/Å. Atoms tagged 0 stayed where the potentials put them, and those tagged 2 moved as one body. The undoped stacks' and crystalline oxides' values were calculated beforehand in the DFT code, with the same PAW files. A threshold shift is the vacuum step of a blank, which is the same stack with a layer of HfO₂, less this stack's. The blank's layer has as many cations as this one. What HSE06 adds to the blank is taken from a blank with eight. No cell was tested for whether bonds still join the silica to the hafnia.", "check_against_measurements": "At this dose the method failed its check. With La, Al and Y, mean shifts from the blank were 0.37 V off, where predicting no shift gives 0.29, though the three came out in the measured order. From the stack with no layer, which wasn't the check's zero, they were 0.20 V off. The measured values were interpolated or scaled from other doses, and the other elements and quantities are unchecked at this one. No measured shift was compared for Nb. Measured with Sc alone, in other stacks: −0.05 V for a whole film of its oxide, with fixed charge taken out (Adachi et al., ECS Transactions 11(4), 157, 2007).", "limits": "There is no silicon channel, gate metal or fixed charge, and the layer was put at the interface by hand. The potentials have no explicit long-range electrostatics. PET-MAD's energies favour large dipoles more than r²SCAN's do, so it probably exaggerates differences between layers. The slab's free faces can set its gap. The melt's height is fixed by an assumed volume for each oxide, which the added thickness mostly repeats.", "note": "This is one small glass. Its step scatters from glass to glass by 0.6 to 1.2 V, depending on the layer, so only the mean of many is a prediction. A state's shares are as the DFT code divides it among the atoms, and another division would give other shares.", "zero_of_the_shifts": "The blank only adds HfO₂ to HfO₂, which should shift nothing, yet its vacuum step lies 0.41 ± 0.05 V from that of the stack with no layer, for an unknown cause. So the zero of these shifts is unsure by about that much, and those from the blank were mostly more negative than the measured ones. This layer's mean shift is negative from the blank and positive from the stack with no layer, so the calculation doesn't show which way it moves a threshold.", "threshold_shift_of_all_cells_V": {"mean": -0.199, "standard_error": 0.065, "cells": 128, "mean_from_the_stack_with_no_layer": 0.211}, "r2SCAN": {"vacuum_step_hafnia_less_silica_eV": -1.744, "slab_gap_eV": 3.627, "highest_filled_state_shares": {"O": 0.95, "Si": 0.0, "Hf": 0.02, "Nb": 0.01, "Sc": 0.01}, "lowest_empty_state_shares": {"O": 0.32, "Si": 0.01, "Hf": 0.01, "Nb": 0.56, "Sc": 0.11}, "threshold_shift_V": -0.233, "largest_force_left_eV_per_angstrom": 0.093, "dopants": {"Nb": {"effective_coordination_number": 4.49, "oxygen_bond_angstrom": 1.908, "share_of_its_oxygens_on_Si": 0.17, "share_of_its_oxygens_on_Hf": 0.34}, "Sc": {"effective_coordination_number": 4.93, "oxygen_bond_angstrom": 2.074, "share_of_its_oxygens_on_Si": 0.21, "share_of_its_oxygens_on_Hf": 0.21}}, "Si_O_Si_bridges": 44, "oxygens_on_one_Si": 8, "O_O_bonds": 0}, "structure_from_the_learned_potentials": {"cell_angstrom": [10.5, 10.5, 31.0], "elements": "O O Si O Si O O O O O Si Si O O O O O O O Si O O Si O O O O O Si O O O O Si O Si O Si O O Si O O O Si O O O Si O Si Si Si Si Si O O O O O O O O O Si Si Si Si O Si O Si Hf O O O Hf Hf O O O O O O Hf Hf O O O O O O O O O O O O O O O Hf Hf O O Hf Hf O O Hf Hf O O O Hf O O Hf Hf Hf O Hf O O O O O Hf O O Hf Hf O Hf O O O O Hf Hf O O Hf Hf O O O Nb Sc O Nb Sc O Nb Nb Nb O O O O O O Sc O O O O O Sc Sc O O O O O O O Nb Sc O", "tags": "000100110111100000111011001101010000010101100100101111111100111110000000112212212121222121111221222222112111122221221122112121122211211112121112111111111111111111111111111111111111", "positions_angstrom": [[3.497, 2.172, 6.503], [4.709, 10.22, 8.83], [0.591, 2.062, 8.865], [7.364, 2.546, 9.344], [2.102, 1.363, 6.513], [1.678, 7.81, 5.405], [0.08, 3.871, 12.044], [3.657, 3.648, 12.129], [9.574, 1.588, 8.521], [8.424, 0.773, 10.888], [7.048, 4.003, 9.889], [9.693, 5.005, 11.36], [5.945, 4.169, 11.037], [1.025, 2.388, 5.848], [9.637, 4.157, 6.596], [4.038, 8.484, 6.057], [7.383, 0.137, 8.472], [5.687, 0.768, 6.663], [4.727, 7.937, 11.213], [4.585, 4.82, 11.598], [10.491, 5.973, 10.35], [10.448, 8.305, 9.138], [4.735, 1.022, 9.895], [8.445, 4.47, 10.539], [1.365, 6.654, 7.786], [8.922, 6.267, 8.217], [8.435, 7.493, 10.626], [2.349, 7.836, 10.054], [2.509, 8.99, 6.163], [9.291, 8.527, 13.051], [2.26, 10.498, 5.638], [3.505, 1.306, 10.936], [4.19, 7.248, 8.434], [8.236, 1.189, 9.34], [9.948, 6.637, 5.871], [6.011, 10.142, 7.804], [7.526, 5.428, 6.176], [3.841, 7.2, 10.03], [5.747, 3.474, 6.578], [4.733, 8.288, 13.97], [4.978, 2.168, 7.118], [9.127, 5.924, 12.632], [9.944, 1.411, 12.824], [4.911, 2.234, 8.761], [9.001, 5.64, 6.725], [4.861, 5.869, 12.812], [5.216, 6.1, 6.538], [1.629, 1.094, 8.062], [0.445, 2.278, 11.951], [0.963, 3.523, 8.225], [5.275, 7.438, 12.693], [9.533, 7.021, 9.514], [4.328, 8.442, 15.557], [3.375, 2.085, 12.393], [8.42, 7.437, 12.263], [3.835, 5.628, 10.412], [9.821, 2.235, 19.705], [1.792, 2.077, 12.842], [6.573, 4.87, 8.631], [2.074, 9.091, 7.716], [7.306, 10.31, 13.144], [5.927, 0.827, 10.984], [0.778, 1.942, 10.436], [4.143, 1.569, 13.693], [7.201, 0.99, 12.0], [6.244, 4.941, 7.024], [4.938, 7.596, 7.066], [1.471, 7.997, 8.711], [6.199, 8.6, 7.338], [1.042, 6.544, 6.187], [1.518, 5.007, 5.903], [0.704, 3.779, 6.623], [9.898, 8.86, 21.448], [1.843, 5.562, 18.089], [6.395, 6.443, 23.779], [9.895, 3.92, 23.59], [6.42, 3.539, 21.477], [8.145, 5.328, 24.072], [8.14, 9.207, 25.525], [8.099, 10.286, 21.874], [6.395, 3.918, 23.588], [8.238, 5.038, 21.905], [2.894, 6.442, 23.781], [9.907, 7.382, 19.782], [4.644, 5.328, 24.071], [1.143, 0.08, 24.057], [8.148, 6.768, 25.592], [4.592, 2.436, 21.697], [9.894, 1.199, 23.771], [8.192, 2.472, 21.664], [8.168, 7.752, 21.685], [8.657, 1.138, 15.15], [4.708, 5.005, 21.895], [4.642, 9.208, 25.529], [4.644, 6.767, 25.595], [1.083, 5.035, 21.882], [6.391, 9.171, 23.576], [4.642, 3.954, 25.541], [9.894, 6.445, 23.77], [4.642, 1.512, 25.586], [9.894, 9.174, 23.574], [6.395, 7.917, 25.162], [4.669, 6.205, 20.236], [4.653, 10.262, 21.915], [2.894, 9.168, 23.575], [8.128, 6.309, 20.252], [9.892, 3.584, 21.468], [6.36, 2.139, 19.972], [5.591, 8.846, 16.505], [1.143, 5.328, 24.07], [9.894, 7.916, 25.157], [1.145, 3.954, 25.542], [1.144, 1.511, 25.588], [2.899, 4.84, 20.094], [2.894, 7.917, 25.162], [2.893, 1.195, 23.77], [10.082, 5.47, 16.722], [4.665, 0.954, 20.183], [9.894, 2.661, 25.169], [6.394, 2.661, 25.168], [1.134, 0.132, 18.012], [1.063, 0.866, 20.055], [8.143, 3.954, 25.544], [7.813, 0.483, 18.075], [2.892, 3.918, 23.586], [6.575, 4.861, 19.97], [1.771, 1.317, 15.686], [4.642, 0.079, 24.056], [1.139, 6.767, 25.592], [6.394, 1.195, 23.773], [8.08, 0.961, 20.138], [2.898, 3.505, 21.553], [8.143, 1.512, 25.59], [2.914, 8.854, 21.457], [1.094, 10.283, 21.868], [9.909, 4.872, 19.836], [1.141, 7.744, 21.633], [1.142, 9.207, 25.528], [1.204, 6.273, 20.187], [8.144, 0.082, 24.056], [6.358, 7.362, 19.981], [3.04, 2.372, 19.598], [6.354, 8.834, 21.482], [2.894, 2.661, 25.166], [6.303, 10.112, 19.944], [9.856, 10.218, 19.982], [7.859, 3.429, 17.965], [6.264, 0.058, 17.203], [0.064, 1.732, 14.664], [8.155, 9.076, 15.968], [1.42, 9.991, 16.368], [9.051, 7.393, 16.879], [2.877, 10.302, 20.043], [8.687, 9.842, 14.405], [9.796, 5.346, 14.802], [2.805, 3.809, 18.203], [0.106, 10.118, 14.916], [7.743, 6.257, 17.979], [9.36, 3.517, 14.807], [6.019, 1.237, 15.759], [8.593, 6.71, 15.095], [7.153, 2.351, 12.868], [1.701, 6.49, 16.354], [1.048, 5.784, 14.545], [6.532, 4.304, 15.857], [3.48, 7.194, 16.048], [4.62, 7.722, 21.736], [4.756, 5.073, 18.273], [9.822, 3.734, 18.189], [7.318, 2.63, 14.794], [3.66, 3.177, 16.7], [1.159, 2.437, 21.482], [1.148, 3.056, 17.812], [2.949, 7.376, 19.914], [0.605, 8.176, 16.658], [4.766, 0.712, 18.029], [6.888, 7.485, 12.713], [6.588, 4.745, 17.639], [3.847, 1.483, 15.622], [3.307, 9.776, 15.783]]}, "structure_after_r2SCAN": {"cell_angstrom": [10.5, 10.5, 31.0], "elements": "O O Si O Si O O O O O Si Si O O O O O O O Si O O Si O O O O O Si O O O O Si O Si O Si O O Si O O O Si O O O Si O Si Si Si Si Si O O O O O O O O O Si Si Si Si O Si O Si Hf O O O Hf Hf O O O O O O Hf Hf O O O O O O O O O O O O O O O Hf Hf O O Hf Hf O O Hf Hf O O O Hf O O Hf Hf Hf O Hf O O O O O Hf O O Hf Hf O Hf O O O O Hf Hf O O Hf Hf O O O Nb Sc O Nb Sc O Nb Nb Nb O O O O O O Sc O O O O O Sc Sc O O O O O O O Nb Sc O", "tags": "000100110111100000111011001101010000010101100100101111111100111110000000112212212121222121111221222222112111122221221122112121122211211112121112111111111111111111111111111111111111", "positions_angstrom": [[3.497, 2.172, 6.503], [4.709, 10.22, 8.83], [0.591, 2.062, 8.865], [7.328, 2.512, 9.283], [2.102, 1.363, 6.513], [1.678, 7.81, 5.405], [0.024, 3.838, 12.097], [3.737, 3.513, 12.061], [9.574, 1.588, 8.521], [8.417, 0.773, 10.88], [7.072, 3.966, 9.845], [9.717, 4.936, 11.258], [6.024, 4.164, 11.033], [1.025, 2.388, 5.848], [9.637, 4.157, 6.596], [4.038, 8.484, 6.057], [7.383, 0.137, 8.472], [5.687, 0.768, 6.663], [4.75, 7.845, 11.126], [4.602, 4.73, 11.54], [10.52, 5.957, 10.319], [10.448, 8.305, 9.138], [4.72, 1.011, 9.872], [8.538, 4.35, 10.39], [1.365, 6.654, 7.786], [8.922, 6.267, 8.217], [8.405, 7.447, 10.552], [2.339, 7.769, 10.051], [2.509, 8.99, 6.163], [9.32, 8.387, 12.954], [2.26, 10.498, 5.638], [3.437, 1.216, 10.847], [4.19, 7.248, 8.434], [8.236, 1.189, 9.34], [9.948, 6.637, 5.871], [6.011, 10.142, 7.804], [7.526, 5.428, 6.176], [3.82, 7.112, 10.0], [5.747, 3.474, 6.578], [4.739, 8.181, 13.834], [4.978, 2.168, 7.118], [9.037, 5.812, 12.492], [9.982, 1.355, 12.827], [4.911, 2.234, 8.761], [9.001, 5.64, 6.725], [4.834, 5.782, 12.746], [5.216, 6.1, 6.538], [1.629, 1.094, 8.062], [0.461, 2.249, 11.971], [0.963, 3.523, 8.225], [5.281, 7.327, 12.587], [9.551, 7.011, 9.492], [4.31, 8.022, 15.398], [3.393, 1.962, 12.322], [8.396, 7.35, 12.176], [3.827, 5.529, 10.354], [9.707, 1.833, 19.172], [1.829, 2.07, 12.82], [6.573, 4.87, 8.631], [2.074, 9.091, 7.716], [7.298, 10.189, 13.033], [5.901, 0.862, 10.976], [0.769, 1.991, 10.436], [4.205, 1.303, 13.512], [7.187, 0.95, 11.984], [6.244, 4.941, 7.024], [4.938, 7.596, 7.066], [1.471, 7.997, 8.711], [6.199, 8.6, 7.338], [1.042, 6.544, 6.187], [1.518, 5.007, 5.903], [0.704, 3.779, 6.623], [9.756, 8.352, 20.926], [1.766, 5.137, 17.645], [6.258, 5.894, 23.246], [9.758, 3.371, 23.057], [6.279, 3.028, 20.946], [8.007, 4.779, 23.539], [8.003, 8.658, 24.992], [7.894, 9.771, 21.332], [6.258, 3.37, 23.055], [8.103, 4.54, 21.385], [2.757, 5.893, 23.248], [9.739, 6.95, 19.161], [4.507, 4.78, 23.538], [1.006, -0.469, 23.524], [8.01, 6.219, 25.059], [4.417, 1.938, 21.116], [9.756, 0.65, 23.238], [8.08, 1.997, 21.179], [8.035, 7.258, 21.145], [8.759, 0.884, 15.137], [4.587, 4.484, 21.366], [4.505, 8.659, 24.996], [4.507, 6.218, 25.062], [0.932, 4.536, 21.343], [6.254, 8.622, 23.043], [4.505, 3.405, 25.008], [9.757, 5.896, 23.237], [4.505, 0.963, 25.053], [9.757, 8.625, 23.041], [6.258, 7.368, 24.629], [4.477, 5.737, 19.748], [4.556, 9.756, 21.353], [2.757, 8.62, 23.042], [7.992, 5.801, 19.734], [9.757, 3.124, 20.914], [6.249, 1.598, 19.501], [5.562, 8.29, 16.404], [1.006, 4.779, 23.537], [9.757, 7.367, 24.624], [1.008, 3.405, 25.009], [1.006, 0.962, 25.055], [2.745, 4.345, 19.597], [2.757, 7.368, 24.629], [2.756, 0.646, 23.237], [10.078, 5.26, 16.43], [4.498, 0.463, 19.624], [9.757, 2.112, 24.636], [6.256, 2.112, 24.635], [0.905, -0.126, 17.608], [0.948, 0.42, 19.61], [8.006, 3.405, 25.011], [7.862, 0.084, 17.695], [2.755, 3.369, 23.053], [6.52, 4.291, 19.407], [1.93, 0.876, 15.376], [4.505, -0.47, 23.523], [1.002, 6.218, 25.059], [6.256, 0.646, 23.24], [8.028, 0.532, 19.67], [2.729, 2.999, 21.034], [8.006, 0.963, 25.057], [2.757, 8.355, 20.932], [0.996, 9.749, 21.38], [9.767, 4.425, 19.277], [0.969, 7.231, 21.079], [1.005, 8.658, 24.995], [1.04, 5.778, 19.637], [8.007, -0.467, 23.523], [6.198, 6.827, 19.503], [2.744, 1.88, 19.072], [6.205, 8.343, 20.919], [2.757, 2.112, 24.633], [6.114, 9.562, 19.251], [9.747, 9.773, 19.549], [7.645, 2.978, 17.212], [6.265, -0.492, 17.016], [0.145, 1.535, 14.679], [8.068, 8.798, 15.801], [1.397, 9.62, 16.062], [9.084, 7.074, 16.7], [2.728, 9.807, 19.527], [8.638, 9.671, 14.3], [9.683, 5.086, 14.481], [2.606, 3.359, 17.691], [0.101, 9.856, 14.686], [7.645, 5.828, 17.554], [9.348, 3.271, 14.931], [6.102, 0.699, 15.551], [8.524, 6.443, 14.909], [7.2, 2.253, 12.918], [1.654, 6.143, 15.949], [0.917, 5.549, 14.182], [6.281, 4.114, 15.388], [3.496, 6.695, 15.683], [4.468, 7.235, 21.238], [4.604, 4.74, 17.837], [9.612, 3.364, 17.519], [7.319, 2.344, 14.889], [3.661, 2.809, 16.327], [0.992, 1.939, 21.053], [0.957, 2.727, 17.041], [2.795, 6.9, 19.407], [0.63, 7.821, 16.368], [4.622, 0.335, 17.549], [6.882, 7.382, 12.64], [6.391, 4.43, 17.167], [3.952, 1.0, 15.433], [3.302, 9.312, 15.653]]}, "run_times": ["melt and quench of 2 cells with the learned potential PET-MAD, 64 runs (180 atoms): 2,268 to 5,567 s each on 4 vCPUs (AMD EPYC, Intel Xeon).", "r²SCAN relaxation, 128 runs (180 atoms): 93 to 1,139 s each on 16 vCPUs (AMD EPYC, Intel Xeon).", "HSE06 single point, 4 runs (180 atoms): 490 to 1,133 s each on 16 vCPUs (AMD EPYC, Intel Xeon)."]}